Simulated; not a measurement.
{"formula": "C12H16I3KMnO15", "space_group": "P1", "property": "orbital make-up of the electronic states", "method": {"name": "r²SCAN+U+rVV10 (U = 1.7 eV on Mn), with Löwdin's projections of the states", "program": "our DFT code", "known_error": "In our tests on eleven compounds of Cr to Ni, VASP's U, which acts on other orbitals than our DFT code's, gave the d states 1 to 9 points more of the valence edge, in one made the lowest empty state another band's, and moved the d states' centre up by up to 0.4 eV and the anion's p down by up to 0.6 in the five where those were compared, while another choice of orbitals often changes a share by 10 to 60% of itself."}, "notes": ["Our DFT code projects the states on free atoms' orbitals, made orthogonal by Löwdin's method, and our own script averages over energy, so counts and shares are approximate.", "A shell's centre is the mean energy of the middle 80% of its filled states, over all its element's atoms, and its marks are the means around their 10% and 90% points. Its count includes its share of the bonds, so a formally empty shell has one too.", "Energies are from the valence-band top, and states are counted down to −12 eV, or −17 for K 3p. A shell may have gaps between its marks, so its centre is a mean and needn't be a level. Weight in a distant band can pull a mark far out, and the centre too.", "The U lowers the filled states of the shell that it acts on and raises the empty ones, so these figures depend on its size.", "The shares of the highest filled and the lowest empty state are means over any states that are degenerate with them. Those within 0.3 eV can differ, since a flatter band nearby can outweigh that state.", "The rest of the states lies in shells that aren't named, such as most elements' outer s, or in no orbital, as between the atoms. Most metals' empty p shells aren't projected on, so their neighbours' counts and shares take in part of that weight.", "These states are calculated without spin–orbit coupling, which would split I 5p.", "The remaining notes are on the crystal's structure and ground state.", "In our tests on oxides of divalent Mn or Ni, the gap in r²SCAN with a U was mostly too narrow, by up to 1.8 eV.", "With spin–orbit coupling a gap in r²SCAN+U+rVV10 is usually too narrow, so it needn't be nearer the real one than the gap without.", "r²SCAN+U+rVV10 can choose the wrong magnetic order, or give one to a crystal that really has none."], "caution": "Some of these results are doubtful; see the notes after them.", "values": {"filled_shells": {"K 3p": {"electrons_per_atom": 6.0, "centre_eV": -12.48, "lower_mark_eV": -12.6, "upper_mark_eV": -12.4}, "Mn 3d": {"electrons_per_atom": 5.2, "centre_eV": -2.28, "lower_mark_eV": -5.1, "upper_mark_eV": -0.8}, "H 1s": {"electrons_per_atom": 0.5, "centre_eV": -6.94, "lower_mark_eV": -10.1, "upper_mark_eV": -2.8}, "C 2p": {"electrons_per_atom": 2.2, "centre_eV": -6.75, "lower_mark_eV": -10.0, "upper_mark_eV": -2.8}, "O 2p": {"electrons_per_atom": 4.6, "centre_eV": -4.9, "lower_mark_eV": -9.1, "upper_mark_eV": -2.0}, "I 5p": {"electrons_per_atom": 5.2, "centre_eV": -1.51, "lower_mark_eV": -3.7, "upper_mark_eV": -0.4}}, "shares_within_0.3_eV_of_the_valence_band_top_percent": {"I 5p": 98, "O 2p": 1, "the rest": 1}, "shares_within_0.3_eV_of_the_conduction_band_bottom_percent": {"I 5p": 91, "H 1s": 1, "O 2p": 1, "C 2p": 1, "the rest": 6}, "shares_of_the_highest_filled_state_percent": {"I 5p": 97, "O 2p": 1, "C 2p": 1, "the rest": 1}, "shares_of_the_lowest_empty_state_percent": {"I 5p": 90, "H 1s": 2, "C 2p": 1, "O 2p": 1, "the rest": 7}, "other_spins_edge_below_the_valence_band_top_eV": 0.0, "other_spins_edge_above_the_conduction_band_bottom_eV": 0.0, "top_and_bottom_have_opposite_spins": false}, "structure": {"cell": {"a": 5.752, "b": 9.037, "c": 10.891, "alpha": 92.43, "beta": 92.36, "gamma": 97.21}, "sites": [["K", "1a", -0.0027, 0.0049, -0.003], ["Mn", "1a", 0.6181, 0.0968, 0.7326], ["H", "1a", 0.0656, 0.0039, 0.6996], ["H", "1a", 0.0844, 0.6407, 0.9173], ["H", "1a", 0.1377, 0.6528, 0.7157], ["H", "1a", 0.1423, 0.0216, 0.2883], ["H", "1a", 0.1585, 0.2713, 0.3025], ["H", "1a", 0.2701, 0.3443, 0.0066], ["H", "1a", 0.3975, 0.3648, 0.8149], ["H", "1a", 0.4405, 0.4218, 0.1883], ["H", "1a", 0.4835, 0.9571, 0.9577], ["H", "1a", 0.5043, -0.0106, 0.3936], ["H", "1a", 0.523, 0.3284, 0.4207], ["H", "1a", 0.463, 0.1324, 0.9658], ["H", "1a", 0.7054, 0.4957, 0.9132], ["H", "1a", 0.8357, 0.0858, 0.5025], ["H", "1a", 0.8011, 0.491, 0.6389], ["H", "1a", 0.9078, 0.7943, 0.5909], ["C", "1a", 0.2671, 0.0739, 0.5169], ["C", "1a", 0.303, 0.2167, 0.2678], ["C", "1a", 0.4292, 0.3013, 0.1663], ["C", "1a", 0.4975, 0.0923, 0.4499], ["C", "1a", 0.5049, 0.223, 0.3657], ["C", "1a", 0.6127, 0.7616, 0.7022], ["C", "1a", 0.6755, 0.2579, 0.1806], ["C", "1a", 0.738, 0.4366, 0.8268], ["C", "1a", 0.7788, 0.5484, 0.7274], ["C", "1a", 0.8719, 0.8036, 0.6893], ["C", "1a", 0.9555, 0.3576, 0.8464], ["C", "1a", 0.9758, 0.6788, 0.7549], ["O", "1a", 0.0091, 0.7207, 0.8812], ["O", "1a", 0.0809, 0.0391, 0.4531], ["O", "1a", 0.1417, 0.4362, 0.8874], ["O", "1a", 0.2263, 0.0696, 0.2213], ["O", "1a", 0.2799, 0.0951, 0.6325], ["O", "1a", 0.3373, 0.2629, 0.0467], ["O", "1a", 0.4676, 0.8482, 0.7046], ["O", "1a", 0.484, 0.0465, 0.9104], ["O", "1a", 0.5437, 0.3293, 0.7896], ["O", "1a", 0.5605, 0.6168, 0.7147], ["O", "1a", 0.6896, 0.1159, 0.5377], ["O", "1a", 0.7177, 0.2216, 0.2966], ["O", "1a", 0.8155, 0.2512, 0.1017], ["O", "1a", 0.9282, 0.9493, 0.7392], ["O", "1a", 0.9373, 0.2208, 0.8185], ["I", "1a", 0.2183, 0.5984, 0.4385], ["I", "1a", 0.498, 0.7347, 0.0816], ["I", "1a", 0.8716, 0.6737, 0.2626]], "relaxed_in": "r²SCAN+U+rVV10 (U = 1.7 eV on Mn)", "starting_structure": "a measured one from the Crystallography Open Database"}, "ground_state": {"method": "r²SCAN+U+rVV10", "program": "our DFT code", "energy_above_hull_meV_per_atom": 160, "magnetic_order": "ferromagnetic", "kind_of_order_is_decided_in_this_method": false}, "notes_on_the_results": {"notes": ["What a shell has below the lowest energy that is counted, as in the 2s bands of N, O and F, is left out, so its count can be short. That limit may run through a band here, so the marks and centres of H 1s may depend on it.", "The highest energy at which K 3p holds most of the states is −12.37 eV, and the next band begins 0.45 eV above that.", "The remaining notes are on the crystal's structure and ground state.", "The magnetic order is undecided, since the lowest states are too close to rank with confidence."]}, "run_times": {"this_property": ["Our DFT code, r²SCAN+U+rVV10 single point with density of states (48 atoms, 45 k-points, 350-point k-mesh for the density of states, spin-polarised): 9.3 min on 16 vCPUs (AMD EPYC)."]}}